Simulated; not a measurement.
{"formula": "Li2VWO6", "space_group": "P1", "property": "magnetic ground state among collinear orders", "method": {"name": "r²SCAN+U (U = 1 eV on V and 3 eV on W)", "program": "dft", "known_error": "On oxides and halides with a U in our tests, it told rightly whether a magnet has a net moment or is an antiferromagnet in 158 of 184, missed measured ordered moments by 0.3 μB on average, and gave an order to 10 of 11 that really have none. Its competing phases and elements may have used any of our builds. Put on one zero, their energies agreed within 0.13 meV per atom in nine of ten, but about one magnetic run in fifty ended in another state."}, "notes": ["The moments are spins alone, and a site's is that within a sphere whose radius is about 0.4 of its atom's shortest bond.", "A label such as O5 counts that element's sites, in the structure's order.", "The values with spin–orbit coupling rest on a further run, with no atom moved and the spins started along c. All the others leave it out.", "A U can give moments to a compound with one d electron that really has none, as it does the metal SrVO₃, and VO₂, whose ions really pair."], "caution": "Some of these results are doubtful; see the notes after them.", "structure": {"cell": {"a": 4.976, "b": 5.06, "c": 5.365, "alpha": 61.03, "beta": 62.71, "gamma": 61.02}, "sites": [["Li", "1a", 0, 0, 0], ["Li", "1a", 0.4707, 0.5031, 0.5051], ["V", "1a", 0.7751, 0.8016, 0.6528], ["W", "1a", 0.2522, 0.3025, 0.1481], ["O", "1a", 0.0591, 0.4073, 0.8532], ["O", "1a", 0.1606, 0.9163, 0.3437], ["O", "1a", 0.423, 0.639, 0.8589], ["O", "1a", 0.5401, 0.1505, 0.3565], ["O", "1a", 0.6708, 0.0285, 0.8529], ["O", "1a", 0.9099, 0.5415, 0.3559]], "relaxed_in": "r²SCAN+U (U = 1 eV on V and 3 eV on W)", "starting_structure": "a calculated one from the Alexandria database"}, "values": {"magnetic_order": "antiferromagnetic", "kind_of_order_is_decided_in_this_method": true, "net_moment_μB_per_formula_unit": 0.0, "site_moments_μB": {"V": [0.71, -0.71], "O5": [0.07, -0.07]}, "with_spin_orbit": {"sizes_of_spin_moments_μB": {"V": 0.71}}, "without_it_on_the_same_k_points": {"sizes_of_spin_moments_μB": {"V": 0.71}}, "list_of_orders": [{"order": "the ground state's order (spins opposed in none of the V–V pairs at 4.98 Å, none at 5.06 Å and all at 5.30 Å)", "energy_meV_per_magnetic_atom": -5.6}, {"order": "spins opposed in all of the V–V pairs at 4.98 Å, all at 5.06 Å and all at 5.30 Å", "energy_meV_per_magnetic_atom": -5.3}, {"order": "spins opposed in all of the V–V pairs at 4.98 Å, none at 5.06 Å and all at 5.30 Å", "energy_meV_per_magnetic_atom": -4.9}, {"order": "spins opposed in none of the V–V pairs at 4.98 Å, all at 5.06 Å and all at 5.30 Å", "energy_meV_per_magnetic_atom": -4.5}, {"order": "parallel spins", "energy_meV_per_magnetic_atom": 0}]}, "ground_state": {"method": "r²SCAN+U", "program": "dft", "energy_above_hull_meV_per_atom": 34}, "notes_on_the_results": {"notes": ["By their coarse meshes of k-points, the list's energies can be several meV off.", "Spins are parallel out to 5.10 Å, and opposed in all of the V–V pairs at 5.30 Å and in all at 5.36 Å. The spins form alternating (001) layers, 4.5 Å apart.", "This is the lowest state found from nine collinear starts. The list's distances and energies, per V, are from rougher runs with fewer k-points, on the structure relaxed from parallel spins. With the full k-points, and relaxed only where that promised a gain, this state lies 5.5 meV per V below parallel spins. Relaxing this order promised next to no gain, so its structure is the one to which the parallel start relaxed. The list leaves out further states, from +0.2 up.", "The electrons with a U may settle in several states, and this is the lowest that a search found in this cell."]}}